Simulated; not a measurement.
{"formula": "GaSbO4", "space_group": "I4_1md", "property": "lattice thermal conductivity", "of": {"temperature_K": 300}, "method": {"name": "the phonons' Boltzmann equation with three-phonon, four-phonon and isotope scattering, and wave-like tunnelling between branches, on forces from r²SCAN", "program": "The DFT code, phono3py 4.13 and FourPhonon 1.3, with our own scripts for the force constants", "known_error": "In our test of r²SCAN near 300 K on 44 crystals that are bonded in three dimensions, it lay typically 13% above single crystals' measured values and 50% above polycrystals', and one in ten was off by a factor of 2."}, "notes": ["The conductivity is a mean over directions, for the perfect lattice as it is at 0 K, whether or not that survives to this temperature.", "The force constants were fitted to the forces in 118 randomly displaced supercells, with Born charges found by perturbation theory with r²SCAN.", "The strongest bonds set the cubic forces' share, which says little of a loosely held atom.", "The carriers' medians are weighted by the heat that each mode carries, and that of the free path needn't be the product of the other two. These medians follow whichever modes still carry the heat, so more scattering can raise them.", "Branches are counted from the lowest at each wavevector.", "The phonons' mesh has 686 wavevectors, and a listed mode's share of the heat is that of all its equivalent wavevectors together. The modes nearest Γ also stand for the longer waves that the mesh misses, so their shares, and those of the lowest frequencies, depend on the mesh.", "Tunnelling between branches is in the conductivity, and is left out of the shares of the heat and of the medians.", "The crystal is taken as perfectly ordered, and any mixing of its elements on one kind of site, as in a solid solution, would usually lower the conductivity, and greatly if their masses differ widely.", "An element's sites are numbered in the order in which the structure lists them.", "Wavevectors q are in the reciprocal axes of the conventional cell.", "The values leave out spin–orbit coupling.", "The remaining notes are on the crystal's structure and ground state.", "The gap in r²SCAN is typically 20 to 30% too narrow, by our tests."], "structure": {"cell": {"a": 6.509, "c": 6.091}, "sites": [["Ga", "4a", 0, 0, 0], ["Sb", "4a", 0, 0, 0.4858], ["O", "8b", 0, 0.1917, 0.7418], ["O", "8b", 0, 0.1976, 0.2445]], "relaxed_in": "r²SCAN", "starting_structure": "a calculated one from the Open Quantum Materials Database"}, "values": {"conductivity_W_per_m_K": 25, "conductivity_by_axis_W_per_m_K": {"a": 24, "b": 24, "c": 28}, "isotopically_pure_conductivity_W_per_m_K": 26, "conductivity_in_100_nm_grains_W_per_m_K": 14, "conductivity_by_axis_within_one_100_nm_grain_W_per_m_K": {"a": 13, "b": 13, "c": 16}, "frequency_below_which_heat_is_carried_in_100_nm_grains_cm-1": {"50%": 128, "90%": 268}, "percent_of_heat_by_the_lowest_three_branches_in_100_nm_grains": 58, "lattice_thermal_diffusivity_mm2_per_s": 9.1, "isochoric_heat_capacity_MJ_per_m3_K": 2.78, "heat_carriers": {"median_free_path_nm": 67, "median_speed_km_per_s": 3.9, "median_lifetime_ps": 16, "percent_of_heat_capacity_that_carries_half_the_heat": 1.5}, "frequency_below_which_heat_is_carried_cm-1": {"50%": 95, "90%": 216}, "percent_of_heat_by_frequency_cm-1": {"0 to 50": 19, "50 to 100": 34, "100 to 150": 23, "150 to 200": 11, "200 to 250": 6, "250 to 300": 2, "over 300": 4}, "percent_of_heat_by_branch": {"1": 33, "2": 22, "3": 19, "4": 2, "5": 5, "6": 5, "7 to 36": 15}, "modes_that_carry_the_most_heat": [{"branch": 1, "at": "q = (1/7, 0, 0)", "equivalent_wavevectors": 4, "frequency_cm-1": 21, "speed_km_per_s": 2.8, "lifetime_ps": 430, "percent_of_heat": 4.6}, {"branch": 3, "at": "q = (1/7, 0, 1/7)", "equivalent_wavevectors": 8, "frequency_cm-1": 83, "speed_km_per_s": 7.6, "lifetime_ps": 26, "percent_of_heat": 3.5}, {"branch": 2, "at": "q = (1/7, 0, 0)", "equivalent_wavevectors": 4, "frequency_cm-1": 30, "speed_km_per_s": 4.0, "lifetime_ps": 160, "percent_of_heat": 3.4}, {"branch": 1, "at": "q = (1/7, 0, 1/7)", "equivalent_wavevectors": 8, "frequency_cm-1": 38, "speed_km_per_s": 3.7, "lifetime_ps": 92, "percent_of_heat": 3.1}, {"branch": 3, "at": "q = (0, 0, 1/7)", "equivalent_wavevectors": 2, "frequency_cm-1": 64, "speed_km_per_s": 8.1, "lifetime_ps": 63, "percent_of_heat": 3.0}, {"branch": 3, "at": "q = (1/7, 1/7, 1/7)", "equivalent_wavevectors": 8, "frequency_cm-1": 93, "speed_km_per_s": 7.2, "lifetime_ps": 23, "percent_of_heat": 2.5}, {"branch": 3, "at": "q = (1/7, 0, 0)", "equivalent_wavevectors": 4, "frequency_cm-1": 59, "speed_km_per_s": 7.9, "lifetime_ps": 28, "percent_of_heat": 2.3}, {"branch": 2, "at": "q = (1/7, 0, 1/7)", "equivalent_wavevectors": 8, "frequency_cm-1": 49, "speed_km_per_s": 4.5, "lifetime_ps": 33, "percent_of_heat": 1.6}], "heat_capacity_weighted_anharmonic_linewidth_percent_of_frequency": 1.0, "cubic_forces_at_classical_thermal_displacements_percent_of_harmonic": 12, "four_phonon_percent_of_heat_carrying_phonons_scattering": 3, "tunnelling_percent_of_conductivity": 2}, "ground_state": {"method": "r²SCAN", "program": "dft", "energy_above_hull_meV_per_atom": 0, "magnetic_order": "none"}, "notes_on_the_results": {"notes": ["The conductivity would be 3% higher without four-phonon scattering, and 2% higher in the relaxation-time approximation.", "Our own correction for the longest sound waves, which phono3py's mesh samples poorly, gives 12% of the conductivity.", "The grains' walls are taken to scatter every phonon. The conductivity in grains includes 0.55 W/(m K) of tunnelling, which was calculated again with the walls' scattering added to the modes' widths. The values by axis within one grain include tunnelling.", "By the fitted force constants, the lowest optical mode at Γ is 131 cm⁻¹, moving the atoms mostly perpendicular to c, with 44% of its kinetic energy on Ga, 35% on Sb and 21% on O (13% on O2); and the lowest mode of the waves that double the cell, at the zone-boundary point q = (0, 0, 1), is 102 cm⁻¹, moving the atoms mostly perpendicular to c, with 58% of its kinetic energy on Sb, 31% on Ga and 11% on O. A mode can be low because its atoms are heavy, so these shares needn't show which atom is held most loosely.", "A separate calculation of its harmonic spectrum, by frozen waves, found no imaginary mode at its own wavevectors."]}, "run_times": {"this_property": ["Drawing of randomly displaced supercells: 1 s on 4 vCPUs (AMD EPYC).", "r²SCAN single point, 86 runs: from 7 s (48 atoms, 12 k-points) to 28 s (60 atoms, 36 k-points) on 16 vCPUs (AMD EPYC), summing to 15 min.", "r²SCAN single point, 36 runs: from 13 s (36 atoms, 12 k-points) to 26 s (36 atoms, 18 k-points) on 4 vCPUs (AMD EPYC), summing to 11 min.", "r²SCAN DFPT permittivity and Born charges with their ground state (12 atoms, 5×5×5 k-mesh, further k-points of its own for the field's response): 20 s on 16 vCPUs (AMD EPYC).", "phono3py and FourPhonon, phonon Boltzmann transport with three-phonon scattering and randomly sampled four-phonon processes, after a fit of force constants to given forces (12 atoms, 686 three-phonon q-points): 3.0 min on 16 vCPUs (AMD EPYC).", "Together these used 5.6 vCPU-hours."]}}